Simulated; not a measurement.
{"title": "On bare monoclinic HfO₂(-111), BBr₃ converts the oxide: one Hf atom leaves with Br ligands, and the rest of the reagent stays", "sort": "conversion", "process": "A model of a step in thermal atomic layer etching. Materials and reagents are varied systematically, so this pair needn't be a known or workable etch.", "surface": "bare monoclinic HfO₂(-111). The reacting atom is one of the top Hf atoms, chosen for its low coordination. It starts with 6 O as neighbours.", "notation": "Each energy is that of its equation's right side less the left, so it's negative where energy is released. What isn't in square brackets is a gas.", "series": [{"series": "On oxides, BBr₃ converts the oxide: a metal atom leaves with Br ligands, and the rest of the reagent stays", "what_changes": "the surface", "here": "bare monoclinic HfO₂(-111)"}], "method": {"slab": "The slab was cut from the bulk crystal, with 3 trilayers, of which the lowest is held. Its back is bare and relaxed. For this record DFT relaxed all but the 36 held atoms of the slab's 108 (Hf₃₆O₇₂), in a periodic cell of 11.87 by 12.09 Å at 114° (1.31 nm²) that is 27.5 Å high.", "dft": "Plane-wave PAW DFT in our DFT code, with a cutoff of 570 eV (around which the plane waves fade out), the Γ point alone, Gaussian smearing of 0.02 eV and a dipole correction. Each gas is one molecule in a box, at the same cutoff. Structures were converged on r²SCAN+rVV10's own forces, to 0.03 eV/Å unless a doubt says otherwise, by our optimiser, in which a learned potential only chooses the next point. Each energy is then a single point with a search for lower electronic states, magnetic ones included. The values in HSE06-D3(BJ), rev-vdW-DF2, RPBE and ωB97M-V are such single points on r²SCAN+rVV10's structures, and not those methods' own minima or saddles. RPBE has no dispersion term, so can put a state that dispersion binds, as it does a large adsorbed molecule, far too high.", "search": "Each changed surface was searched with the potential PET-MAD-S 1.6, learned from r²SCAN without spin, with D3(BJ) added, in 480 relaxations from random starts, short hot dynamics, ligands placed anew and hops of anions. Only forms in which every ligand is whole and bonded to some metal atom or the new centre, and no other metal atom has moved by over 1.6 Å, were counted. Those counts include a deeper search, from new starts and with more moves of anions, for the surface with 2 B in place of its Hf atom, and 2 Br adsorbed. Molecules' shapes and spins were searched with the learned potential OrbMol-v2. DFT relaxed the lowest one or few of each, and its own lowest is given. A lower form may exist."}, "known_errors": ["This sort of step hasn't been checked against measurements on surfaces.", "A search with twice the effort and another seed led DFT to a form of one of the changed surfaces over 0.1 eV lower in 11 of 46 repeated cases (by up to 1.33 eV). Those repeats were made without any deeper search. On halides, slabs with 1.5 to 2.1 times the atoms changed 12 cases' energies by 0.076 eV on average (2.1% of their mean size), and by at most 0.22. VASP, on the same structures and where it found the same total moments, changed 26 cases' energies by 0.035 eV on average (1.3% of their mean size), and by at most 0.18. A finer k-mesh changed 24 cases' energies by 0.007 eV on average (0.2% of their mean size), and by at most 0.08.", "With two or more ligands on the atom, one search alone can miss a far lower form. ", "Molecules and crystals passed our check of the changes between like cases, against measured or tabulated enthalpies, which include the vibrations that these energies lack. r²SCAN+rVV10's mean errors, with their shares of the enthalpies' mean size, were 0.17 eV (5%) for 19 sublimations of halides, 0.10 eV (9%) for 13 gaseous dimers and adducts, 0.31 eV (33%) for 9 gas reactions that each exchange two to four F for Cl (half of it from InF₃ alone) and 0.33 eV (35%) for 4 reactions that form gaseous acetylacetonates. In the first two groups its values mostly lie above the enthalpies. On r²SCAN+rVV10's structures the four shares were 4, 8, 50 and 52% in HSE06-D3(BJ); 11, 10, 39 and 46% in rev-vdW-DF2; 43, 42, 41 and 53% in RPBE; 4, 5, 35 and 24% in ωB97M-V.", "Energies are electronic ones, extrapolated to no smearing, with no zero-point, thermal or entropy terms and no spin–orbit coupling. They hold for this slab and coverage, and the slab's size wasn't varied for this case.", "These are differences between minima. No barrier was calculated, nor any decomposition of the ligands, and each gas is the one written molecule, though some would condense or form larger ones.", "A conversion counts from the free reagent and the bare surface, so it includes the binding of all that stays. The merely adsorbed reagent may lie far lower, so a negative value doesn't show that the oxide is etched."], "values": [{"quantity": "energy of the conversion", "definition": "[the starting surface] + 2 BBr₃ → [the surface with 2 B in place of its Hf atom, and 2 Br adsorbed] + HfBr₄", "eV": {"r²SCAN+rVV10": -5.48, "HSE06-D3(BJ)": -5.65, "rev-vdW-DF2": -4.9, "RPBE": -3.78, "ωB97M-V": -5.61}, "agreement": "The 4 methods with dispersion agree on the sign, and span 0.75 eV, or 14% of r²SCAN+rVV10's value. RPBE, without dispersion, has the same sign as r²SCAN+rVV10."}], "notes": ["In the converted surface, 1 of the surface's own O has changed site. That state's energy includes this, on which the methods can differ much."], "states": {"about": "All of these are r²SCAN+rVV10's, unless a key names another method. An atom's number is its place in the cell, and a bonded neighbour is any atom within about 1.3 times the sum of the covalent radii. A slab's gap and edges are those of the whole thin slab at its k-points, surface states and underside included, so they aren't the material's own. Where a molecule has no bound empty level, its LUMO is a state of its box. The dipole is the whole cell's, and is positive where its positive end is on top. Numbers differ from state to state. Positions are those of the reacting atom, its ligands and their bonded neighbours, or of the atoms around a vacancy, with the vacuum along +z.", "each": [{"state": "the starting surface", "formula": "Hf₃₆O₇₂", "bonded_neighbours_Å": {"Hf99": "O106 1.97, O75 1.99, O96 2.11, O78 2.24, O102 2.26, O105 2.26"}, "bonds_that_tie_it_to_the_surface_Å": {"Hf99": [1.97, 1.99, 2.11, 2.24, 2.26, 2.26]}, "bader_charges_e": {"Hf99": 2.69}, "gap_eV": {"r²SCAN+rVV10": 4.56, "HSE06-D3(BJ)": 5.67}, "band_edges_from_the_vacuum_eV": {"r²SCAN+rVV10": {"highest_filled": -6.86, "lowest_empty": -2.3}, "HSE06-D3(BJ)": {"highest_filled": -7.54, "lowest_empty": -1.87}}, "dipole_e_Å": 0.0}, {"state": "BBr₃", "formula": "BBr₃", "bonded_neighbours_Å": {"B1": "Br4 1.90, Br3 1.90, Br2 1.90"}, "bader_charges_e": {"B1": 1.73, "Br4": -0.58}}, {"state": "the surface with 2 B in place of its Hf atom, and 2 Br adsorbed", "formula": "Hf₃₅B₂O₇₂Br₂", "other_starts_relaxed_by_dft_lie_higher_by_eV": [0.0, 0.24, 0.24, 0.36], "bonded_neighbours_Å": {"B108": "O105 1.45, O101 1.45, O75 1.49, O78 1.54", "B109": "O105 1.33, O96 1.39, O104 1.40, Hf93 2.58"}, "bonds_that_tie_it_to_the_surface_Å": {"B108": [1.45, 1.45, 1.49, 1.54], "B109": [1.33, 1.39, 1.4]}, "ligands'_bonds_to_metal_atoms_Å": ["Br: Br110–Hf88 2.70, Br110–Hf98 3.08", "Br: Br111–Hf89 2.60"], "bader_charges_e": {"B108": 2.44, "B109": 2.43, "Br110": -0.66, "Br111": -0.66, "sum over the ligands": -1.32}, "gap_eV": {"r²SCAN+rVV10": 4.05, "HSE06-D3(BJ)": 4.97}, "band_edges_from_the_vacuum_eV": {"r²SCAN+rVV10": {"highest_filled": -7.05, "lowest_empty": -3.0}, "HSE06-D3(BJ)": {"highest_filled": -7.55, "lowest_empty": -2.58}}, "dipole_e_Å": -0.47}, {"state": "HfBr₄", "formula": "HfBr₄", "bonded_neighbours_Å": {"Hf1": "Br3 2.45, Br4 2.45, Br2 2.45, Br5 2.45"}, "bader_charges_e": {"Hf1": 2.22, "Br2": -0.56, "Br3": -0.56, "Br4": -0.56, "Br5": -0.56}, "homo_lumo_gap_eV": {"r²SCAN+rVV10": 5.02, "HSE06-D3(BJ)": 5.81}}]}, "run_times": ["r²SCAN+rVV10 relaxation in our DFT code, with the learned potential PET-MAD choosing the steps, 6 runs (108 to 111 atoms): 40 to 158 s each on 16 vCPUs (AMD EPYC, Intel Xeon).", "r²SCAN+rVV10 single point in our DFT code, with a search for lower electronic states, 6 runs (108 to 111 atoms): 88 to 196 s each on 16 vCPUs (AMD EPYC).", "search for low forms with the learned potential PET-MAD and D3(BJ), 3 runs (111 atoms): 1,337 to 2,940 s each on 16 vCPUs (AMD EPYC, Intel Xeon).", "search for low forms with the learned potential PET-MAD and D3(BJ), 2 runs (108 to 111 atoms): 1,807 to 2,414 s each on 32 vCPUs (AMD EPYC).", "rev-vdW-DF2 single point in our DFT code, with a search for lower electronic states, 2 runs (108 to 111 atoms): 42 to 80 s each on 16 vCPUs (AMD EPYC).", "RPBE single point in our DFT code, with a search for lower electronic states, 2 runs (108 to 111 atoms): 43 to 46 s each on 16 vCPUs (AMD EPYC).", "HSE06-D3(BJ) single point in our DFT code, with a search for lower electronic states, 2 runs (108 to 111 atoms): 19 to 22 s each on one H200.", "ωB97M-V single point in our DFT code, with a search for lower electronic states, 2 runs (108 to 111 atoms): 45 to 54 s each on one H200.", "search for a molecule's low forms with the learned potential OrbMol-v2, 2 runs (4 to 5 atoms): 10 to 11 s each on 8 vCPUs (AMD EPYC, Intel Xeon).", "r²SCAN+rVV10 relaxation of a molecule in our DFT code, with the learned potential OrbMol-v2 choosing the steps, 2 runs (4 to 5 atoms): 14 to 27 s each on 16 vCPUs (AMD EPYC).", "r²SCAN+rVV10 single point of a molecule in our DFT code, with a search for lower electronic states, 2 runs (4 to 5 atoms): 34 to 78 s each on 8 vCPUs (AMD EPYC).", "rev-vdW-DF2 single point of a molecule in our DFT code, with a search for lower electronic states, 2 runs (4 to 5 atoms): 21 to 50 s each on 8 vCPUs (AMD EPYC, Intel Xeon).", "RPBE single point of a molecule in our DFT code, with a search for lower electronic states, 2 runs (4 to 5 atoms): 10 to 20 s each on 8 vCPUs (AMD EPYC, Intel Xeon).", "HSE06-D3(BJ) single point of a molecule in our DFT code, with a search for lower electronic states, 2 runs (4 to 5 atoms): 8 to 11 s each on one H200.", "ωB97M-V single point of a molecule in our DFT code, with a search for lower electronic states, 2 runs (4 to 5 atoms): 12 to 15 s each on one H200."]}